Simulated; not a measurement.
{"formula": "MgIn3Sn3", "space_group": "R-3", "property": "orbital make-up of the electronic states", "method": {"name": "r²SCAN, with Löwdin's projections of the states", "program": "our DFT code", "known_error": "In our tests on 61 crystals, our DFT code and VASP agreed within 0.05 eV on a centre and 1 point on a share nine times in ten, but another choice of orbitals often changes a share by 10 to 60% of itself, and typically moves a centre by 0.1 eV, or by 0.3 for an early metal's d and 0.7 for a metal's p."}, "notes": ["Our DFT code projects the states on free atoms' orbitals, made orthogonal by Löwdin's method, and our own script averages over energy, so counts and shares are approximate.", "A shell's centre is the mean energy of the middle 80% of its filled states, over all its element's atoms, and its marks are the means around their 10% and 90% points. Its count includes its share of the bonds, so a formally empty shell has one too.", "Energies are from the Fermi level, and states are counted down to −17 eV. A shell may have gaps between its marks, so its centre is a mean and needn't be a level. Weight in a distant band can pull a mark far out, and the centre too.", "Densities of states are of both spins, and are converged to about 5%, except beside narrow peaks and in dips. Those at the Fermi level are averaged over about 0.1 eV, so beside a steep edge they take in its tail.", "The rest of the states lies in shells that aren't named, such as most elements' outer s, or in no orbital, as between the atoms. Most metals' empty p shells aren't projected on, so their neighbours' counts and shares take in part of that weight.", "These states are calculated without spin–orbit coupling, which would split In 5p and Sn 5p.", "The remaining notes are on the crystal's structure and ground state.", "r²SCAN puts grey tin, the reference for Sn, about 0.1 eV per atom too far below white tin, the metal (against the real difference in Mehl et al., arXiv:2010.07168). So a metal's formation energy can be about 0.1 eV too high for each Sn atom, as our fit to measured intermetallics also finds, with a wide scatter. That changes its energy above the hull only where elemental Sn is a competing phase."], "structure": {"cell": {"a": 8.818, "c": 16.132}, "sites": [["Mg", "6c", 0, 0, 0.2444], ["In", "18f", 0.0561, 0.2361, 0.4153], ["Sn", "18f", 0.0595, 0.2452, 0.9173]], "relaxed_in": "r²SCAN", "starting_structure": "a calculated one from the Alexandria database"}, "values": {"filled_shells": {"In 5s": {"electrons_per_atom": 1.4, "centre_eV": -4.64, "lower_mark_eV": -8.6, "upper_mark_eV": -1.0}, "In 5p": {"electrons_per_atom": 1.9, "centre_eV": -3.8, "lower_mark_eV": -8.6, "upper_mark_eV": -0.7}, "Sn 5s": {"electrons_per_atom": 1.7, "centre_eV": -6.55, "lower_mark_eV": -9.8, "upper_mark_eV": -1.8}, "Sn 5p": {"electrons_per_atom": 2.5, "centre_eV": -3.18, "lower_mark_eV": -7.7, "upper_mark_eV": -0.6}}, "states_at_the_fermi_level_per_eV_per_atom": 0.48, "mean_states_per_eV_per_atom_in_ranges_from_the_fermi_level": {"−1.5 to 0 eV": 0.44, "−0.3 to 0 eV": 0.45, "0 to 0.3 eV": 0.47, "0 to 1.5 eV": 0.48}, "shares_at_the_fermi_level_percent": {"Sn 5p": 43, "In 5p": 27, "In 5s": 13, "Sn 5s": 8, "the rest": 8}, "states_at_the_fermi_level_per_eV_per_atom_of_its_element": {"In 5s": 0.15, "In 5p": 0.31, "Sn 5s": 0.089, "Sn 5p": 0.48}}, "ground_state": {"method": "r²SCAN", "program": "our DFT code", "energy_above_hull_meV_per_atom": 120, "magnetic_order": "none"}, "notes_on_the_results": {"notes": ["Within 1.5 eV of the Fermi level the density of states, per eV and atom and averaged over about 0.1 eV, is highest (0.53) at +1.30 eV. Within 1.5 eV of the Fermi level it is lowest (0.42) at the lower end of that range."]}, "run_times": {"this_property": ["Our DFT code, r²SCAN single point with density of states (14 atoms, 5×5×5 k-mesh, 10×10×10 k-mesh for the density of states): 71 s on 16 vCPUs (Intel Xeon)."]}}